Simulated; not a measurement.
{"formula": "NdBi2O4Br", "space_group": "P4/mmm", "property": "point defect", "of": {"defect": "Pb on Bi's site"}, "method": {"name": "HSE06 supercell at one k-point, with the atoms held where r²SCAN left them after a search in PBEsol, and corrected for its size", "program": "VASP 6.6.1, with our DFT code for the band gap and the permittivities, and pydefect 0.10.1 for the correction", "known_error": "Only two deep acceptors' levels were checked, which were 0.06 and 0.13 eV deeper than measured; it binds localised holes less deeply than our study in r²SCAN, by up to 2 eV in the widest gaps."}, "notes": ["Charges from +1 to −1 were calculated, in a supercell of 64 atoms whose images lie 11.2 Å apart. There, at one mean-value k-point, away from Γ, VASP relaxed seven defect structures with PBEsol, and then, with r²SCAN, the best at each charge that the defect held. A relaxation stops, often at its first step in the second functional, once it is predicted to gain under 4 meV more in the first or 8 meV in the second, and that gain is counted. One that runs out of steps may have up to 50 meV left. The size correction (after Kumagai and Oba) uses a static permittivity of 15 to 35 by axis.", "Spin–orbit coupling is left out, and could move a level in the 6p shell of Pb by half an eV or more, though hardly one in its 6s shell.", "Only the nearest neighbours are listed, so longer bonds may be left out.", "The remaining notes are on the crystal's structure and ground state.", "Nd is calculated as trivalent, with its 4f electrons held in the core, so their moment and levels are left out. Its PAW file is pslibrary's, regenerated with an added f projector that was set by agreement with VASP.", "The gap in r²SCAN is typically 20 to 30% too narrow, by our tests.", "With spin–orbit coupling a gap in r²SCAN is usually too narrow, so it needn't be nearer the real one than the gap without.", "The ground state's values with spin–orbit coupling are our DFT code's without it, plus the changes that VASP finds in r²SCAN, since our DFT code can't add it with our PAW files that hold 4f electrons in the core."], "caution": "Some of these results are doubtful; see the notes after them.", "structure": {"cell": {"a": 3.945, "c": 9.344}, "sites": [["Nd", "1a", 0, 0, 0], ["Bi", "2h", 0.5, 0.5, 0.272], ["O", "4i", 0, 0.5, 0.1571], ["Br", "1b", 0, 0, 0.5]], "relaxed_in": "r²SCAN", "starting_structure": "a measured one from the Crystallography Open Database"}, "values": {"host_band_gap_eV": 2.14, "stable_charges": [1, 0, -1], "transition_levels": [{"charges": "+1/0", "above_valence_band_eV": 0.32, "below_conduction_band_eV": 1.82}, {"charges": "0/-1", "above_valence_band_eV": 0.46, "below_conduction_band_eV": 1.68}]}, "ground_state": {"method": "r²SCAN", "program": "our DFT code", "energy_above_hull_meV_per_atom": 0, "magnetic_order_without_4f_moments": "none"}, "notes_on_the_results": {"notes": ["VASP then ran HSE06 on four of the defect's structures and on the perfect cell, with the atoms held. Those are the states that were stable in r²SCAN or might become so, and the hybrid hasn't tested any other charge. The valence-band top is the perfect cell's highest level, moved by r²SCAN's step from its k-point to the true top, and the gap of 2.1 eV is HSE06's by our DFT code. These values leave out spin–orbit coupling, which narrows the ground state's gap by 0.17 eV. The 4f electrons of Nd are held in the core, so any band edge, level or trapping that they would bring is left out.", "As the Fermi level rises through the gap, the defect's charge goes from +1 to 0, then −1. (+1/0) lies 0.32 eV above the valence-band top and 1.82 eV below the conduction-band bottom. (0/−1) lies 0.46 eV above the valence-band top and 1.68 eV below the conduction-band bottom.", "Counting from the valence-band top, the study from r²SCAN's energies, in the same gap, has (+1/0) unsettled at 0.37 eV; (0/−1) at 0.67 eV. That study's energy at a charge of 0 isn't plain r²SCAN's, whose self-interaction tends to spread a carrier. The trapped hole's energy is taken from its orbital, as calculated in the same structure without that carrier.", "At a charge of −1, it has 4 O at 2.39 Å, where Bi had 4 O at 2.25 Å. At a charge of 0, with one unpaired electron and 72% of the atoms' spin on one Pb and four O, it has 4 O at 2.28 Å, where Bi had 4 O at 2.25 Å. At a charge of +1, it has 4 O at 2.22 Å, where Bi had 4 O at 2.25 Å.", "At a charge of +1, HSE06 leaves a force of 0.9 eV/Å, net of any in the perfect cell, on an atom, so that state might gain up to some tenths of an eV by relaxing. With self-interaction taken out, the study in r²SCAN traps a hole 0.67 eV from the valence-band top, at a charge of 0. Methods can differ by half an eV or more on such a carrier, even on one structure.", "The charge 0 is stable by only 0.07 eV, which is within this method's error, so it may not be stable at all.", "The remaining notes are on the crystal's structure and ground state.", "The ground state's band edges weren't searched for again with spin–orbit coupling, so its gap with that may be too wide."]}, "run_times": {"this_property": ["Our DFT code, r²SCAN single point, 2 runs (8 atoms): 5 s (64 k-points) and 6 s (256 k-points) on 4 vCPUs (Intel Xeon).", "Our DFT code, HSE06 single point with band energies (8 atoms, 64 k-points, bands at 1 k-point): 20 s on 16 vCPUs (Intel Xeon).", "Our DFT code, r²SCAN single point with band energies (8 atoms, 128 k-points, bands at 4 k-points): 5 s on 4 vCPUs (AMD EPYC).", "Our DFT code, r²SCAN DFPT Γ-point phonons, permittivity and Born charges with their ground state (8 atoms, 100 k-points, 400-point k-mesh for the field's response in a reduced basis, 1,176-point k-mesh for the sum of the electric susceptibility): 61 s on 16 vCPUs (AMD EPYC).", "pydefect, finite-size charge corrections, 15 runs: 2 to 5 s each on 4 vCPUs, summing to 38 s.", "Its runs, timed or not, include those on the perfect crystal, and the semilocal search for the defect's structures."]}}